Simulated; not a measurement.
{"formula": "La3Mg2Sb3O14", "space_group": "R-3m", "property": "large polarons", "method": {"name": "r²SCAN, by Fröhlich's model and Feynman's solution of it, from the band masses, the Born charges and the vibrations at Γ", "program": "dft", "known_error": "In our tests on six simple semiconductors and halides, the electrons' coupling lay within 20% of the value that follows from measurements in five (listed by Devreese, arXiv:cond-mat/0004497) and was half of it in CuCl (whose measured phonon we took from memory), and holes, edges of d or f bands and compounds of Pb, Bi or Po weren't tested."}, "notes": ["Spin–orbit coupling is left out. Where an edge is made of the levels of Sb, other than s levels, it can change that carrier's mass severalfold, and the other values change with the mass.", "Masses are in electron masses, at the polar phonons' energy from each band edge, and α is the Fröhlich coupling. The model leaves out short-range forces, which can trap a carrier whatever its α.", "The remaining notes are on the crystal's structure and ground state.", "The gap in r²SCAN is typically 20 to 30% too narrow, by our tests."], "caution": "Some of these results are doubtful; see the notes after them.", "values": {"electron_frohlich_coupling": null, "electron_polaron_binding_meV": null, "electron_polaron_mass_m_e": null, "hole_frohlich_coupling": null, "hole_polaron_binding_meV": null, "hole_polaron_mass_m_e": null, "mean_longitudinal_polar_phonon_meV": null}, "structure": {"cell": {"a": 7.497, "c": 17.744}, "sites": [["La", "9d", 0.5, 0, 0.5], ["Mg", "3a", 0, 0, 0], ["Mg", "3b", 0, 0, 0.5], ["Sb", "9e", 0.5, 0, 0], ["O", "6c", 0, 0, 0.111], ["O", "18h", 0.1327, 0.8673, 0.687], ["O", "18h", 0.1422, 0.8578, 0.4413]], "relaxed_in": "r²SCAN", "starting_structure": "a calculated one from the Open Quantum Materials Database"}, "ground_state": {"method": "r²SCAN", "program": "dft", "energy_above_hull_meV_per_atom": 7, "magnetic_order": "none"}, "notes_on_the_results": {"notes": ["A vibration at Γ is imaginary, at 148i cm⁻¹, so the crystal would distort. That vibration's kinetic energy is 79% Mg and 16% O.", "ε∞ is 3.89. What follows is for the undistorted crystal, and leaves out any vibration that stays imaginary with the long wave's own field. By the others, 1/ε∞ − 1/ε₀, as a mean over directions, is 0.187. The longitudinal polar modes that screen most lie between 43 and 91 meV. Of all this, only ε∞ counts as a value.", "Electrons, at Γ: the conductivity mass is 0.43, and α uses ⟨√m⟩² = 0.43. Summed over the polar modes, α is 1.80, and with a mean phonon of 66 meV the length √(ħ/2mω) is 11.6 Å. The polaron is bound by 122 meV, and its mass is 0.60. None of these numbers for the electrons counts as a value, since the crystal would distort.", "Holes, at Γ: the conductivity mass is 2.3, and α uses ⟨√m⟩² = 2.4, over 4 bands. Summed over the polar modes, α is 4.24, and with a mean phonon of 66 meV the length √(ħ/2mω) is 4.9 Å. The polaron is bound by 296 meV, and its mass is 6.8. The bands' mixing, which is left out, would make the polaron heavier. By direction and band, the masses run from about 0.72 to 9.3 or more, so one mass stands for them only roughly. So heavy a carrier, with so short a length, may really be a small polaron, which this model doesn't describe. At 0.54 Å⁻¹ from this edge the band is still within 0.03 eV of it, where even the heaviest fitted mass would put it 0.12 eV away. So the band is flatter along that way than the model takes it to be, or has another valley there, and these carriers' values are rough. None of these numbers for the holes counts as a value, since the crystal would distort.", "The remaining notes are on the crystal's structure and ground state.", "The crystal lies 7 meV per atom above another structure of this formula, one from our own calculations in space group Cm."]}, "run_times": {"this_property": ["r²SCAN DFPT Γ-point phonons, permittivity and Born charges with their ground state (22 atoms, 50 k-points, further k-points of its own for the field's response): 55 s on 16 vCPUs (AMD EPYC).", "r²SCAN single point with band energies (22 atoms, 50 k-points, bands at 56 k-points): 9 s on 16 vCPUs (AMD EPYC).", "r²SCAN single point with band energies, 2 runs (22 atoms, 50 k-points, bands at 15 k-points): 14 s each on 4 vCPUs (AMD EPYC).", "Together these used 19 vCPU-minutes."]}}